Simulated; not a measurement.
{"formula": "Ti3Fe3Ge2Si", "space_group": "P-62m", "property": "band gap", "method": {"name": "HSE06, without phonons or spin–orbit coupling", "program": "dft", "known_error": "In our tests HSE06 closed several narrow gaps, of up to 0.3 eV, and an optical one of 0.75 eV. A zero can also be false where the real crystal has a lower symmetry."}, "notes": ["The remaining notes are on the crystal's structure and ground state.", "r²SCAN can give a metal moments that are too large, or that the real one lacks, and can choose the wrong order."], "caution": "The crystal's structure or ground state is in some doubt; see the notes after the results.", "values": {"band_gap_eV": 0.0}, "structure": {"cell": {"a": 6.494, "c": 3.376}, "sites": [["Ti", "3f", 0.4037, 0, 0], ["Fe", "3g", 0.751, 0, 0.5], ["Ge", "2d", "1/3", "2/3", 0.5], ["Si", "1a", 0, 0, 0]], "relaxed_in": "r²SCAN", "starting_structure": "a guess, made by putting other elements into another crystal's structure, and relaxing or resizing it with learned potentials"}, "ground_state": {"method": "r²SCAN", "program": "dft", "energy_above_hull_meV_per_atom": 0, "band_gap_eV": 0.0, "magnetic_order": "antiferromagnetic"}, "notes_on_the_results": {"notes": ["The remaining notes are on the crystal's structure and ground state.", "In its magnetic order, a distortion strains the crystal by up to 0.4% and shifts atoms by up to 0.01 Å, which is averaged out in the structure that is given."]}, "run_times": {"this_property": ["HSE06 single point with band energies (18 atoms, 64 k-points, bands at 4 k-points, spin-polarised): 15 min on 16 vCPUs (AMD EPYC).", "HSE06 single point (18 atoms, 64 k-points, spin-polarised): 11 min on 16 vCPUs (AMD EPYC).", "Together these used 7.0 vCPU-hours."]}}